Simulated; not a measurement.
{"formula": "MgAgSn2", "space_group": "P4/mmm", "property": "orbital make-up of the electronic states", "method": {"name": "r²SCAN, with Löwdin's projections of the states", "program": "our DFT code", "known_error": "In our tests on 61 crystals, our DFT code and VASP agreed within 0.05 eV on a centre and 1 point on a share nine times in ten, but another choice of orbitals often changes a share by 10 to 60% of itself, and typically moves a centre by 0.1 eV, or by 0.3 for an early metal's d and 0.7 for a metal's p."}, "notes": ["Our DFT code projects the states on free atoms' orbitals, made orthogonal by Löwdin's method, and our own script averages over energy, so counts and shares are approximate.", "A shell's centre is the mean energy of the middle 80% of its filled states, over all its element's atoms, and its marks are the means around their 10% and 90% points. Its count includes its share of the bonds, so a formally empty shell has one too.", "Energies are from the Fermi level, and states are counted down to −12 eV, or −17 for Sn 5s and Sn 5p. A shell may have gaps between its marks, so its centre is a mean and needn't be a level. Weight in a distant band can pull a mark far out, and the centre too.", "Densities of states are of both spins, and are converged to about 5%, except beside narrow peaks and in dips. Those at the Fermi level are averaged over about 0.1 eV, so beside a steep edge they take in its tail.", "The rest of the states lies in shells that aren't named, such as most elements' outer s, or in no orbital, as between the atoms. Most metals' empty p shells aren't projected on, so their neighbours' counts and shares take in part of that weight.", "These states are calculated without spin–orbit coupling, which would split Sn 5p.", "The remaining notes are on the crystal's structure and ground state.", "r²SCAN puts grey tin, the reference for Sn, about 0.1 eV per atom too far below white tin, the metal (against the real difference in Mehl et al., arXiv:2010.07168). So a metal's formation energy can be about 0.1 eV too high for each Sn atom, as our fit to measured intermetallics also finds, with a wide scatter. That changes its energy above the hull only where elemental Sn is a competing phase."], "values": {"filled_shells": {"Ag 4d": {"electrons_per_atom": 9.8, "centre_eV": -5.16, "lower_mark_eV": -5.7, "upper_mark_eV": -4.1}, "Sn 5s": {"electrons_per_atom": 1.7, "centre_eV": -7.07, "lower_mark_eV": -9.9, "upper_mark_eV": -1.8}, "Sn 5p": {"electrons_per_atom": 3.0, "centre_eV": -3.29, "lower_mark_eV": -7.3, "upper_mark_eV": -0.7}}, "states_at_the_fermi_level_per_eV_per_atom": 0.33, "mean_states_per_eV_per_atom_in_ranges_from_the_fermi_level": {"−1.5 to 0 eV": 0.37, "−0.3 to 0 eV": 0.33, "0 to 0.3 eV": 0.35, "0 to 1.5 eV": 0.39}, "shares_at_the_fermi_level_percent": {"Sn 5p": 59, "Sn 5s": 10, "Ag 4d": 4, "the rest": 27}, "states_at_the_fermi_level_per_eV_per_atom_of_its_element": {"Ag 4d": 0.053, "Sn 5s": 0.068, "Sn 5p": 0.39}}, "structure": {"cell": {"a": 4.566, "c": 4.312}, "sites": [["Mg", "1a", 0, 0, 0], ["Ag", "1c", 0.5, 0.5, 0], ["Sn", "2e", 0, 0.5, 0.5]], "relaxed_in": "r²SCAN", "starting_structure": "a calculated one from the Alexandria database"}, "ground_state": {"method": "r²SCAN", "program": "our DFT code", "energy_above_hull_meV_per_atom": 149, "magnetic_order": "none"}, "notes_on_the_results": {"notes": ["Within 1.5 eV of the Fermi level the density of states, per eV and atom and averaged over about 0.1 eV, is highest (0.45) at +1.40 eV. Within 1.5 eV of the Fermi level it is lowest (0.33) at −0.05 eV."]}, "run_times": {"this_property": ["Our DFT code, r²SCAN single point with density of states (4 atoms, 8×8×8 k-mesh, 15×15×15 k-mesh for the density of states): 17 s on 4 vCPUs (AMD EPYC)."]}}